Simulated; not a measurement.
{"formula": "WSe2", "space_group": "P6_3/mmc", "property": "point defect", "of": {"defect": "Pd on W's site"}, "method": {"name": "r²SCAN+rVV10 supercell at one k-point, searched from several starting structures in PBEsol, corrected for its size, and set against HSE06's band edges, with the energies of the states that are stable or nearly so from a larger supercell of 114 atoms", "program": "VASP 6.6.1, with our DFT code for the band edges and the permittivity, and pydefect 0.10.1 for the correction", "known_error": "Twenty-nine levels of Ti to Cu, nearly all in tetrahedral semiconductors, were 0.2 eV from measured ones on average, but both in gaps of over 3.5 eV were 0.8 too high; formation energies were 0.5 eV off for Schottky and Frenkel pairs, nearly all in halides, and a like calculation of neutral oxygen vacancies was 0.8 eV off; those tests had no larger supercell and no 4d or 5d guest."}, "notes": ["Charges from +2 to −4 were calculated, in a supercell of 54 atoms whose images lie 9.9 Å apart. There, at one mean-value k-point, away from Γ, VASP relaxed 33 defect structures with PBEsol, and then, with r²SCAN+rVV10, the best at each charge that the defect held. A relaxation stops, often at its first step in the second functional, once it is predicted to gain under 4 meV more in the first or 8 meV in the second, and that gain is counted. One that runs out of steps may have up to 50 meV left. The size correction (after Kumagai and Oba) uses a static permittivity of 6.4 to 14.6 by axis.", "The remaining notes are on the crystal's structure and ground state.", "The gap in r²SCAN+rVV10 is typically 20 to 30% too narrow, by our tests."], "values": {"host_band_gap_eV": 1.5, "stable_charges": null, "transition_levels": [{"charges": "+1/0", "above_valence_band_eV": null, "below_conduction_band_eV": null}, {"charges": "0/-1", "above_valence_band_eV": null, "below_conduction_band_eV": null}, {"charges": "-1/-2", "above_valence_band_eV": 1.39, "below_conduction_band_eV": 0.11}], "formation_energy_with_fermi_level_at_valence_band_top_eV": {"+1": null, "0": null, "-1": 3.53, "-2": 4.92, "-3": 6.7}, "formation_energy_with_fermi_level_in_mid_gap_eV": 2.78, "growth_for_these_energies": {"favours_the_defect": "most", "chemical_potentials_from_elements_at_0_K_eV": {"Pd": -0.54, "W": -1.42}, "in_equilibrium_with": ["solid PdSe₂ (structure by analogy)"]}, "unpaired_electrons": {"+1": null, "0": null, "-1": 1, "-2": null}}, "structure": {"cell": {"a": 3.3, "c": 13.149}, "sites": [["W", "2c", "1/3", "2/3", 0.25], ["Se", "4f", "1/3", "2/3", 0.6233]], "relaxed_in": "r²SCAN+rVV10", "starting_structure": "a measured one from the Crystallography Open Database"}, "ground_state": {"method": "r²SCAN+rVV10", "program": "our DFT code", "energy_above_hull_meV_per_atom": 0, "magnetic_order": "none"}, "notes_on_the_results": {"notes": ["Aligned by the mean electrostatic potential, HSE06's valence-band top lies 0.18 eV below r²SCAN+rVV10's, and its conduction-band bottom 0.20 eV above r²SCAN+rVV10's, whose gap is 1.12 eV with the supercell's settings. These values leave out spin–orbit coupling, which narrows the ground state's gap by 0.08 eV. Unless it is said below, a deep level stays put while those edges move, so its depth changes by that edge's shift.", "With r²SCAN+rVV10, VASP also relaxed the states that are stable or nearly so in a larger supercell, of 114 atoms whose images lie 14.4 Å apart, and corrected them likewise. That changed their energies by +0.18 eV at +1, +0.27 eV at 0, +0.19 eV at −1, +0.26 eV at −2 and +0.32 eV at −3. The results include those changes, while the structures, the relaxation that follows a capture and the energy of any state that wasn't run there are the first cell's. Counting from the valence-band top, the first cell alone gave (+1/0) at 0.17 eV; (0/−1) at 0.82 eV; (−1/−2) at 1.32 eV. Not all of that is settled. A still larger cell might move the formation energy by up to as much again, either way.", "Not every state passed its checks in the larger supercell: at a charge of +2, a filled level lies too near an empty one there to be sure that it holds its electrons. So that cell gives no settled energy at a charge of +2. Any figure for that charge is only rough, and takes its change from the nearest states that passed, as +0.18 eV at +2.", "At so high a charge as −3, a cell of twice the volume isn't known to be more accurate than the first, so what rests on its change there is less sure.", "At a charge of −2, it has 5 Se at 2.42 to 2.95 Å and 2 W at 2.84 Å, where W had 6 Se at 2.53 Å (of which 1 Se is now 3.07 Å away), and lies 0.7 Å off the site. At a charge of −1, with one unpaired electron and 66% of the atoms' spin on three W, it has 5 Se at 2.41 to 2.72 Å and 2 W at 2.87 Å, where W had 6 Se at 2.53 Å (of which 1 Se is now 3.28 Å away), and lies 0.6 Å off the site. At a charge of 0, it has 5 Se at 2.42 to 2.68 Å and 2 W at 2.90 Å, where W had 6 Se at 2.53 Å (of which 1 Se is now 3.29 Å away), and lies 0.6 Å off the site. At a charge of +1, with one unpaired electron and 66% of the atoms' spin on two W, it has 5 Se at 2.43 to 2.66 Å and 1 W at 2.93 Å, where W had 6 Se at 2.53 Å (of which 1 Se is now 3.28 Å away), and lies 0.5 Å off the site.", "At a charge of +2 it or the atoms near it can rearrange, but the best such structure that was found seems to miss being stable by 0.30 eV (which isn't settled) where it comes nearest: it has 6 Se at 2.51 to 2.57 Å, where W had 6 Se at 2.53 Å.", "The following capture's numbers are only for information, and aren't settled, since the energy of one of its two charges isn't. At a charge of 0 the defect can capture an electron from the conduction-band bottom, which frees 0.76 eV. The atoms then move, and give 0.05 eV to phonons, so the emission peaks at 0.71 eV. They relax too little within the cell for the phonons' energy to be told from noise, but by a classical estimate the band is 0.12 eV wide at half its height at 300 K. As it came, that energy is 16 meV, for a Huang–Rhys factor of 3.3, which is only for information. The two states' parabolas cross 2.4 eV up, which is the classical barrier to capture without light. Any error in HSE06's gap passes into these energies. This isn't the light of a transition within Pd's own d or f shells, which wasn't calculated. With so little relaxation the barrier can't be told from noise either. In our tests in GaN, this method's emission peaks were 0.15 to 0.9 eV too low.", "Where Pd has a partly filled d or f shell, its levels are less sure, since r²SCAN misplaces such a shell. The spin isn't settled, since in the first supercell, with three unpaired electrons the charge of +1 lies only about 0.14 eV higher than with one; and with two unpaired electrons the charge of 0 lies only about 0.08 eV higher than with none; and with two unpaired electrons the charge of −2 lies only about 0.11 eV higher than with none. That near the conduction-band bottom, and at so high a charge, (−1/−2) may not lie in the gap at all, given the error of the correction for the cell's size.", "This method gives each carrier all of its band edge's move from r²SCAN to HSE06, or none of it, though a carrier may really take a part. Carriers that several atoms near the defect share, or that spread widely only in the larger supercell, are given none, which may leave the calculated state too low at a charge of +2, +1 and 0. Carriers in a wide orbital are given all of it, which raises the calculated state by 0.4 eV at a charge of −4, and may be too much. So the energy at a charge of +2, +1, 0 or −4 turns on that, and isn't settled. That leaves the list of stable charges and the levels (+1/0) and (0/−1) unsettled.", "These numbers aren't settled, and are only for information. The charges that came out stable are +1, 0, −1 and −2. With the Fermi level at the valence-band top, the formation energy came out at 2.83 eV at a charge of +2, 2.53 eV at +1, 2.79 eV at 0 and 8.55 eV at −4. Counted from the valence-band top, the runs put the level (+1/0) at 0.27 eV and the level (0/−1) at 0.74 eV.", "At a charge of −3, where it isn't stable, the last carriers may be the band's own, which only so small a cell holds near the defect. The level (−1/−2) lies inside r²SCAN's own conduction band, and would leave the gap if it moved with that edge to HSE06's. Each charge's spin was chosen at a k-point that splits degenerate levels, and in PBEsol unless another came close there, so a higher one may be the true one. Only the nearest neighbours are listed, so longer bonds may be left out."]}, "run_times": {"this_property": ["Our DFT code, r²SCAN single point, 2 runs (6 atoms): 4 s (363 k-points) and 6 s (98 k-points) on 4 vCPUs.", "Our DFT code, r²SCAN single point with band energies, 3 runs (6 atoms): from 4 s (98 k-points, bands at 27 k-points) to 15 s (243 k-points, bands at 4 k-points) on 4 vCPUs, summing to 28 s.", "Our DFT code, HSE06 single point with band energies (6 atoms, 128 k-points, bands at 3 k-points): 21 s on 16 vCPUs (AMD EPYC).", "Our DFT code, r²SCAN DFPT Γ-point phonons, permittivity and Born charges with their ground state (6 atoms, 128 k-points, further k-points of its own for the field's response): 44 s on 4 vCPUs (AMD EPYC 9R45).", "pydefect, finite-size charge corrections, 43 runs: 2 to 6 s each on 4 vCPUs, summing to 1.9 min.", "Its runs, timed or not, include those on the perfect crystal, and any on an element, but not those behind its hull of competing phases."]}}